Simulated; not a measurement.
{"formula": "CsAuI6", "space_group": "P-1", "property": "refractive index and optical absorption", "method": {"name": "r²SCAN+rVV10 by independent particles, moved to HSE06's gap, without excitons, local fields, phonons or spin–orbit coupling", "program": "dft", "known_error": "In our tests on 54 crystals with direct gaps over 1.2 eV, it missed the refractive index measured below the gap by 3% on average, while Abbe numbers were about a quarter too high, and absorption near the edge was often only half the measured."}, "notes": ["Local fields, which are strong in a molecule or a molecular ion, would lower the index most along its bonds, and can halve the birefringence. If p, d or f levels of Au and I form a band edge, spin–orbit coupling mixes them, which can brighten a weak or forbidden transition, though not one that parity forbids, and can shrink the spread between polarisations.", "The onsets share the error of HSE06's gap. In our one test on a compound with trivalent Cu, Ag or Au, the mixed-valent AgO, HSE06's gap was a few tenths of an eV narrower than the measured one, though it often overstates other metals' gaps between d levels.", "Coordinates of k are in the reciprocal axes of the conventional cell."], "caution": "Some of these results are doubtful; see the notes after them.", "structure": {"cell": {"a": 6.398, "b": 7.559, "c": 7.422, "alpha": 98.36, "beta": 101.38, "gamma": 104.61}, "sites": [["Cs", "1a", 0, 0, 0], ["Au", "1f", 0.5, 0, 0.5], ["I", "2i", 0.212, 0.5675, 0.1242], ["I", "2i", 0.2747, 0.2339, 0.5982], ["I", "2i", 0.3698, 0.7921, 0.7393]], "relaxed_in": "r²SCAN+rVV10", "starting_structure": "a guess, made by putting other elements into another crystal's structure, and relaxing or resizing it with learned potentials"}, "values": {"refractive_index_at_long_wavelengths": 2.64, "electronic_permittivity": 6.95, "refractive_index_at_589_nm": 3.56, "refractive_index_at_589_nm_by_polarisation": {"at 17° from b": 2.94, "at 8° from c": 3.88, "at 31° from a": 3.86}, "birefringence_at_long_wavelengths": 0.428, "birefringence_at_589_nm": 0.945, "abbe_number": null, "onset_of_direct_absorption_at_1_per_μm_eV": 1.7, "onset_above_band_gap_eV": 0.34, "onset_of_direct_absorption_at_10_per_μm_eV": 1.86, "direct_absorption_at_589_nm_per_μm": 24, "efficiency_of_an_ideal_solar_cell_0.5_μm_thick_by_direct_absorption_percent": 21.7}, "ground_state": {"method": "r²SCAN+rVV10", "program": "dft", "energy_above_hull_meV_per_atom": 11, "magnetic_order": "none"}, "notes_on_the_results": {"notes": ["Every transition is moved up by 0.54 eV, which makes the least direct gap 1.69 eV, as in HSE06. The band gap in HSE06 is 1.36 eV, and without phonons nothing is absorbed between the two.", "The transition across r²SCAN+rVV10's least direct gap, at a point near k = (−0.02, 0.3, 0.43), is weak: its Kane energy 2|p|²/m is 0.14 eV, as a mean over polarisations. The first transition at that point whose mean Kane energy is 1 eV or more lies 1.52 eV higher.", "Some polarisation reaches 1 per μm at 1.69 eV, and at 1.78 eV all of them do, a spread of 0.09 eV. The first polarisation lies at 29° from b and the last at 51° from a, 79° apart.", "Up to 9 eV, the mean ε₂, smoothed by 0.1 eV, has peaks of 8.9 at 2.7 eV, 3.3 at 4.5 eV, 3.1 at 6.2 eV and 5.5 at 7.3 eV.", "Light of 589 nm lies above the direct gap, so the index there is the real part of a complex one, which we haven't tested and which can change fast with the wavelength. The mean index doesn't rise from 656 nm to 486, where it is 3.61 and 3.17, so it has no Abbe number.", "Sunlight (AM1.5G) offers 34.4 mA/cm² above the band gap of 1.36 eV, of which a film 500 nm thick on a mirror, with no reflection at its front, absorbs 22.4 by direct transitions. With only the radiative loss of a perfect absorber with that gap, a film's efficiency would be 21.7%. With so indirect a gap a real film also absorbs with a phonon's help, as silicon does, and could be far more efficient.", "Spin–orbit coupling, which is left out, narrows the least direct gap by 0.12 eV, and may move the onsets by as much.", "In hindsight, the test on AgO probably shows no error of HSE06's.", "The remaining notes are on the crystal's structure and ground state.", "The crystal's relaxation moved far from the starting structure.", "In our tests on compounds of Rh, Ir, Pd, Pt or Au with oxygen or a halogen, so narrow a gap in r²SCAN+rVV10 was typically 45 to 65% narrower than HSE06's, which may itself be too wide."]}, "run_times": {"this_property": ["HSE06 single point with band energies (8 atoms, 48 k-points, bands at 5 k-points): 23 s on 32 vCPUs (Intel Xeon).", "r²SCAN+rVV10 single point with independent-particle optics (8 atoms, 96 k-points, 24-point k-mesh for the optics, 121 bands, k·p interpolation between the k-points): 26 s on 16 vCPUs (Intel Xeon).", "r²SCAN+rVV10 single point with independent-particle optics (8 atoms, 96 k-points, 1 k-point for the optics, 15 empty bands): 11 s on 16 vCPUs (AMD EPYC).", "Together these used 22 vCPU-minutes."]}}